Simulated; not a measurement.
{"formula": "PbZnTi2O6", "space_group": "C2/c", "property": "relaxed structure and formation energy", "method": {"name": "r²SCAN", "program": "dft", "known_error": "On oxides and halides in our tests, it missed measured formation enthalpies by 0.07 eV per atom and volumes by 1% on average. Its competing phases and elements may have used any of our builds. Put on one zero, their energies agreed within 0.13 meV per atom in nine of ten, but about one magnetic run in fifty ended in another state."}, "notes": ["A learned potential took the relaxation's first steps, and DFT finished it. No distortion of lower symmetry was looked for, except any that an order of spins or orbitals brings, so the crystal may be unstable against one.", "The values with spin–orbit coupling rest on a further run, with no atom moved. All the others leave it out. In our tests on four compounds of Pb, formation energies lay 0.12 eV per atom below measured enthalpies on average without the coupling, and 0.03 below with it.", "The hull is built from a list of measured and predicted phases of these elements, in the same method. Most of those were relaxed by a learned potential and then loosely by DFT, which in a few left the potential's cell as it was.", "In our tests the cohesive energies of 22 transition metals missed by 0.4 eV per atom on average, and a compound carries its elements' errors in proportion.", "Without spin–orbit coupling, which lowers free atoms of Tl, Pb, Bi and Po, the cohesive energy is too high.", "A label such as O1 counts that element's sites, in the structure's order.", "The formation energy is relative to fcc Pb, hcp Zn, ω-Ti (lower in r²SCAN than its usual form) and O₂ molecules.", "Our list of phases has no other structure of this formula, so none was compared.", "In a wide-gap oxide of Ti, V, Nb, Ta, Mo or W, the gap in r²SCAN is typically 0 to 15% below the measured edge of absorption, by our tests."], "values": {"formation_energy_eV_per_atom": -2.535, "energy_above_hull_meV_per_atom": 70, "cohesive_energy_eV_per_atom": 5.6, "band_gap_eV": 3.01, "gap_is_direct": false, "least_direct_gap_eV": 3.14, "density_g_per_cm3": 5.25, "volume_Å3_per_atom": 14.69, "magnetic_order": "none", "formation_energy_with_spin_orbit_eV_per_atom": -2.501, "band_gap_with_spin_orbit_eV": 2.93, "least_direct_gap_with_spin_orbit_eV": 3.05, "dimensions_of_bonding": 3, "is_polar": false, "nearest_neighbours_Å": {"Ti–O": 1.77, "Zn–O": 1.91, "Pb–O": 2.45}, "neighbours": {"Pb": "6 O (2 at 2.45, 2 at 2.56 and 2 at 2.68 Å)", "Zn": "4 O (2 at 1.91 and 2 at 2.01 Å) [ZnO₄, with angles of 92, 101, 114 and 129°]", "Ti": "5 O (4 at 1.77 to 1.93 and 1 at 2.21 Å) [distorted TiO₅ trigonal bipyramid]", "O1": "1 Ti at 1.77 Å, 1 Zn at 1.91 Å (Ti–O–Zn 138°) and 1 Pb at 2.68 Å", "O2": "3 Ti (1 at 1.87, 1 at 1.93 and 1 at 2.21 Å, the nearest two 142° apart)", "O3": "1 Ti at 1.85 Å, 1 Zn at 2.01 Å (Ti–O–Zn 124°) and 2 Pb at 2.45 and 2.56 Å"}, "shortest_distances_of_other_pairs_Å": {"Ti–Ti": 3.12, "Pb–Zn": 3.35, "Zn–Ti": 3.41, "Pb–Ti": 3.69, "Pb–Pb": 3.87}, "lowest_mixture_of_other_formulas": [{"formula": "PbTiO3", "space_group": "P4mm", "share_of_atoms": 0.5, "formation_energy_eV_per_atom": -2.544, "structure_is_from": "the Materials Project"}, {"formula": "Zn2Ti3O8", "space_group": "P4_332", "share_of_atoms": 0.433, "formation_energy_eV_per_atom": -2.822, "structure_is_from": "the Materials Project"}, {"formula": "ZnO", "space_group": "P6_3mc", "share_of_atoms": 0.067, "formation_energy_eV_per_atom": -1.636, "structure_is_from": "the Materials Project"}], "energy_above_that_mixture_meV_per_atom": 70}, "structure": {"cell": {"a": 9.214, "b": 11.103, "c": 6.312, "beta": 114.51}, "sites": [["Pb", "4e", 0, 0.1007, 0.25], ["Zn", "4e", 0, 0.7979, 0.25], ["Ti", "8f", 0.1428, 0.4229, 0.1679], ["O", "8f", 0.0984, 0.2764, 0.0496], ["O", "8f", 0.1157, 0.4554, 0.4501], ["O", "8f", 0.1368, 0.0766, 0.6924]], "relaxed_in": "r²SCAN", "before_relaxation": {"source": "a calculated one from the Alexandria database", "space_group": "C2/c", "cell": {"a": 9.376, "b": 11.217, "c": 6.361, "beta": 114.35}, "sites": [["Pb", "4e", 0, 0.1014, 0.25], ["Zn", "4e", 0, 0.7975, 0.25], ["Ti", "8f", 0.1432, 0.4229, 0.1692], ["O", "8f", 0.0956, 0.2757, 0.0534], ["O", "8f", 0.1159, 0.4576, 0.4491], ["O", "8f", 0.1387, 0.0781, 0.6927]]}}, "notes_on_the_results": {"notes": ["Through its 6 O, Pb shares edges with 2 Pb and 3 Zn, and corners with 6 Ti. Through its 4 O, Zn shares edges with 3 Pb, and corners with 4 Ti. Through its 5 O, Ti shares edges with 2 Ti, and corners with 3 Pb, 2 Zn and 2 Ti (Ti–O–Ti 142°).", "No moments survive from a start with parallel spins.", "The band gap is indirect, from Γ to a point near k = (0.8, 0, −0.17). The least direct gap lies at a point near k = (0.65, 0, −0.12). Here k is in the reciprocal axes of the conventional cell."]}, "run_times": {"relaxation_and_ground_state": ["The learned potential PET-MAD, first guess at the structure, which DFT may not use (20 atoms): 9 s on 4 vCPUs (AMD EPYC).", "r²SCAN single point, 2 runs (20 atoms): 13 s (24 k-points) and 26 s (36 k-points, spin-polarised) on 4 vCPUs (Intel Xeon).", "r²SCAN single point (20 atoms, 150 k-points): 19 s on 16 vCPUs (Intel Xeon).", "r²SCAN relaxation (20 atoms, 36 k-points, 5 steps): 5 s on 16 vCPUs (AMD EPYC).", "r²SCAN single point with band energies, 2 runs (20 atoms, 36 k-points): 13 s (bands at 40 k-points) and 14 s (bands at 89 k-points) on 16 vCPUs (Intel Xeon).", "r²SCAN+SOC single point with band energies (20 atoms, 24 k-points, bands at 14 k-points): 18 s on 16 vCPUs (Intel Xeon).", "Together these used 22 vCPU-minutes."]}}